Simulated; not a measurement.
{"formula": "FeSi2O6", "space_group": "C2/c", "property": "effective masses", "method": {"name": "r²SCAN+U+rVV10 without spin–orbit coupling or phonons, as the bare bands' conductivity masses, averaged over each edge's carriers at 300 K", "program": "The DFT code and BoltzTraP2 26.3.1"}, "notes": ["The layers lie in the ab plane.", "A carrier's mass is the harmonic mean over directions.", "The distance to the next band is the least at one k-point, among the states within 0.1 eV of the edge.", "The moments are held in their order, which a real crystal may have lost at 300 K. Another order, even of nearly the same energy, can halve or double a heavy mass.", "Values are capped at 50 mₑ. A heavier mass is only rough, and the interpolation's noise can make it far too light.", "These masses can depend strongly on the U, and with the same U two codes differed by a quarter in one of our tests. Real carriers in such a crystal may hop as small polarons, which are left out.", "Coordinates of k are in the reciprocal axes of the conventional cell.", "The remaining notes are on the crystal's structure and ground state.", "In our tests on oxides, the gap in r²SCAN with a U missed measured ones by 0.5 eV on average, and was about as often too wide as too narrow.", "r²SCAN+U+rVV10 can choose the wrong magnetic order, or give one to a crystal that really has none."], "caution": "Some of these results are doubtful; see the notes after them.", "values": {"electron_mass_mₑ": 38, "electron_masses_by_direction_mₑ": {"along a": 25, "along b": 26, "normal to the ab plane": "over 50"}, "electron_mass_within_layers_mₑ": 26, "electron_density_of_states_mass_mₑ": 27, "effective_density_of_conduction_states_at_300_K_per_cm3": 3.5e+21, "conduction_bottom_at": "zone-boundary point k = (0.5, 0.5, 0)", "distance_to_the_next_conduction_band_of_its_spin_eV": 0.0, "hole_mass_mₑ": 7.3, "hole_masses_by_direction_mₑ": {"along a": 3.7, "along b": 7.6, "normal to the ab plane": "over 50"}, "hole_mass_within_layers_mₑ": 4.9, "hole_density_of_states_mass_mₑ": 6.7, "effective_density_of_valence_states_at_300_K_per_cm3": 4.4e+20, "valence_top_at": "zone-boundary point k = (0, 0, 0.5)", "distance_to_the_next_valence_band_of_its_spin_eV": 0.0}, "structure": {"cell": {"a": 5.144, "b": 9.06, "c": 18.385, "beta": 94.75}, "sites": [["Fe", "8f", 0.2329, 0.0783, 0.0001], ["Si", "8f", 0.1126, 0.4152, 0.6486], ["Si", "8f", 0.1275, 0.259, 0.148], ["O", "8f", 0.0586, 0.4319, 0.5596], ["O", "8f", 0.0688, 0.0508, 0.5563], ["O", "8f", 0.1474, 0.352, 0.8192], ["O", "8f", 0.15, 0.197, 0.3316], ["O", "8f", 0.1426, 0.2649, 0.0592], ["O", "8f", 0.1765, 0.4223, 0.1814]], "relaxed_in": "r²SCAN+U+rVV10 (U = 2.5 eV on Fe)", "starting_structure": "a calculated one from the Alexandria database"}, "ground_state": {"method": "r²SCAN+U+rVV10", "program": "dft", "energy_above_hull_meV_per_atom": 95, "magnetic_order": "antiferromagnetic"}, "notes_on_the_results": {"notes": ["Electrons, whose edge lies at the zone-boundary point k = (0.5, 0.5, 0): 25.0 mₑ along a, 26.5 along b and 1800 normal to the ab plane, with a harmonic mean of 38.3. Within the layers the mass runs from 25.0 mₑ along a to 26.5 along b, with a harmonic mean of 25.7. Their density-of-states mass, with all bands and valleys, is 27.0 mₑ. At the edge's own wavevector, the next band of its spin lies 0.02 eV higher. Among the states within 0.1 eV of the edge, that vertical distance falls to zero.", "Holes, whose edge lies at the zone-boundary point k = (0, 0, 0.5): 3.66 mₑ along a, 7.60 along b and 180 normal to the ab plane, with a harmonic mean of 7.31. Within the layers the mass runs from 3.66 mₑ along a to 7.60 along b, with a harmonic mean of 4.94. Their density-of-states mass, with all bands and valleys, is 6.73 mₑ. At the edge's own wavevector, the next band of its spin lies 0.01 eV lower. Among the states within 0.1 eV of the edge, that vertical distance falls to zero.", "The gap of these bands, 1.57 eV, is well under HSE06's, 2.77, but HSE06 can overstate the gaps of such compounds, so either may be the nearer.", "The remaining notes are on the crystal's structure and ground state.", "In rougher runs, whose k-points may differ, another magnetic order lies only 1.8 meV per Fe above the one that is given, and has a gap in r²SCAN+U+rVV10 that is about 0.3 eV narrower."], "on_the_method": {"known_error": "We have no test on magnets or on bands as narrow as its electrons' and holes', whose masses depend strongly on the functional and the U, and whose real carriers often hop as small polarons."}}, "run_times": {"this_property": ["r²SCAN+U+rVV10 single point with band energies, 5 runs (36 atoms, 98 k-points, spin-polarised): from 67 s (bands at 42 k-points) to 5.3 min (bands at 320 k-points) on 16 vCPUs (AMD EPYC), summing to 13 min.", "BoltzTraP2, band interpolation and Boltzmann transport (36 atoms, 20 bands, 178 irreducible k-points): 8 s on 4 vCPUs (Intel Xeon).", "Together these used 3.4 vCPU-hours."]}}